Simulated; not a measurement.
{"formula": "IrSF", "space_group": "P3m1", "property": "one free layer's structure and bands, and the energy to peel it off the crystal", "method": {"name": "r²SCAN+rVV10", "program": "dft", "known_error": "In our tests its exfoliation energies lay within the wide scatter of measurements for three crystals and 35% under the one measurement for a fourth, the gaps of 11 monolayers were on average a fifth narrower than tunnelling spectra give on a substrate (which itself narrows them), and the ionisation energies of three dichalcogenides were within 0.15 eV of the usual values on a substrate, so that with the narrow gaps their affinities came out 0.4 to 0.6 eV too large, while wide-gap BN's ionisation energy was 1.5 eV too small."}, "notes": ["A layer's two faces differ, and the crystal's layers all point one way, so the free layer's energy includes that of the field across it, which the crystal lacks.", "The layer is polar, so its ionisation energies and affinities are for its lower face and then its upper one, by the heights in its structure.", "The layer's values leave out spin–orbit coupling, which can narrow a gap by several tenths of an eV, and move its edges, where they have Ir states.", "The shortest contact between the crystal's layers is S–F.", "The layer was relaxed with about 14 Å of vacuum between its images, keeping its symmetry, and wasn't tested for distortions or unstable vibrations. Its cell is converged to about 0.3% by its stress, with any steps made between relaxations in fixed cells.", "The space group and the ground state are the bulk crystal's, as are the sizes of the errors in the later notes, though their warnings about the method hold for the layer too.", "The remaining notes are on the crystal's structure and ground state.", "In our tests on compounds of Rh, Ir, Pd, Pt or Au with oxygen or a halogen, the gap in r²SCAN+rVV10 was typically 30 to 50% narrower than HSE06's, which may itself be too wide.", "With spin–orbit coupling a gap in r²SCAN+rVV10 is usually too narrow, so it needn't be nearer the real one than the gap without."], "caution": "Some of these results are doubtful; see the notes after them.", "values": {"exfoliation_energy_meV_per_Å2": 26.2, "exfoliation_energy_meV_per_atom": 85, "layer_band_gap_eV": 2.2, "layer_gap_is_direct": false, "layer_least_direct_gap_eV": 2.57, "layer_valence_top_at": "a point 0.2 of the way from Γ to K", "layer_conduction_bottom_at": "a point 0.9 of the way from Γ to K", "layer_ionisation_energy_eV": [6.94, 6.0], "layer_electron_affinity_eV": [4.74, 3.8], "layer_step_in_vacuum_level_eV": 0.94, "layer_magnetic_order": "none", "layer_thickness_between_outermost_nuclei_Å": 2.32, "layer_strain_when_freed_percent": -0.4, "layer_spacing_in_the_crystal_Å": 4.7, "shortest_contact_between_layers_Å": 3.07}, "structure": {"free_layer": {"layer_group_in_its_standard_setting": "p3m1", "cell": {"a": 3.338, "b": 3.338, "gamma": 120.0}, "columns": ["element", "x", "y", "height_Å"], "atoms": [["Ir", 0.0, 0.0, 0.023], ["S", 0.6667, 0.3333, 1.16], ["F", 0.3333, 0.6667, -1.16]], "relaxed_in": "r²SCAN+rVV10"}, "bulk_crystal": {"cell": {"a": 3.35, "c": 4.697}, "sites": [["Ir", "1a", 0, 0, 0], ["S", "1b", "1/3", "2/3", 0.241], ["F", "1c", "2/3", "1/3", 0.7481]], "relaxed_in": "r²SCAN+rVV10", "starting_structure": "a calculated one from the Alexandria database"}}, "ground_state": {"method": "r²SCAN+rVV10", "program": "dft", "energy_above_hull_meV_per_atom": 23, "magnetic_order": "none"}, "notes_on_the_results": {"notes": ["Where the edges lie is less sure than the gap, since other valleys may come close.", "The layer's gap in HSE06 isn't given, since that is set up only for a layer with a gap of its own whose two faces' vacuum levels differ by under 0.5 eV.", "In the DFT code's r²SCAN+rVV10, with no dipole correction, the layer's gap is 1.81 eV with spin–orbit coupling and 2.19 eV without. Without the dipole correction, the field of the layer's images can move both these results, so neither can be set against the 2.20 eV that it has with that correction.", "The gap with spin–orbit coupling isn't given as a value, since its run lacks a dipole correction."]}, "run_times": {"this_property": ["r²SCAN+rVV10 single point, 8 runs (3 atoms): from 4 s to 9 s (both of those: 294 k-points) on 4 vCPUs (AMD EPYC), summing to 51 s.", "r²SCAN+rVV10 relaxation in a fixed cell, 3 runs (3 atoms, 49 k-points, cell with vacuum, 5 steps): 8 to 9 s each on 4 vCPUs (AMD EPYC), summing to 25 s.", "r²SCAN+rVV10 single point with band energies, 4 runs (3 atoms, 49 k-points, cell with vacuum): from 9 s (bands at 36 k-points) to 13 s (bands at 70 k-points) on 4 vCPUs (AMD EPYC), summing to 42 s.", "r²SCAN+rVV10+SOC single point with band energies (3 atoms, 36 k-points, bands at 12 k-points, cell with vacuum): 9 s on 4 vCPUs (AMD EPYC).", "r²SCAN+rVV10+SOC single point with band energies (3 atoms, 36 k-points, with a search for the band edges over many further k-points, cell with vacuum): 7 s on 16 vCPUs (AMD EPYC).", "Together these used 10 vCPU-minutes."]}}